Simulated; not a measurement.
{"formula": "Tl3Y2CrSe6", "space_group": "C2/m", "property": "orbital make-up of the electronic states", "method": {"name": "r²SCAN+rVV10, with Löwdin's projections of the states", "program": "our DFT code", "known_error": "In our tests on 61 crystals, our DFT code and VASP agreed within 0.05 eV on a centre and 1 point on a share nine times in ten, but another choice of orbitals often changes a share by 10 to 60% of itself, and typically moves a centre by 0.1 eV, or by 0.3 for an early metal's d and 0.7 for a metal's p."}, "notes": ["Our DFT code projects the states on free atoms' orbitals, made orthogonal by Löwdin's method, and our own script averages over energy, so counts and shares are approximate.", "A shell's centre is the mean energy of the middle 80% of its filled states, over all its element's atoms, and its marks are the means around their 10% and 90% points. Its count includes its share of the bonds, so a formally empty shell has one too.", "Energies are from the valence-band top, and states are counted down to −17 eV. A shell may have gaps between its marks, so its centre is a mean and needn't be a level. Weight in a distant band can pull a mark far out, and the centre too.", "The shares of the highest filled and the lowest empty state are means over any states that are degenerate with them. Those within 0.3 eV can differ, since a flatter band nearby can outweigh that state.", "The rest of the states lies in shells that aren't named, such as most elements' outer s, or in no orbital, as between the atoms. Most metals' empty p shells aren't projected on, so their neighbours' counts and shares take in part of that weight.", "The d shell of Y is wide enough to take in part of the neighbours' states, so its weight in the filled states can be too high.", "These states are calculated without spin–orbit coupling, which would split Se 4p and Tl 6p.", "The remaining notes are on the crystal's structure and ground state.", "Without a U, the gap in r²SCAN+rVV10 of a compound with moments on an open d shell can be several times too narrow.", "r²SCAN+rVV10 can choose the wrong magnetic order, or give one to a crystal that really has none."], "caution": "The crystal's structure or ground state is in some doubt; see the notes after the results.", "values": {"filled_shells": {"Tl 6s": {"electrons_per_atom": 1.9, "centre_eV": -5.22, "lower_mark_eV": -6.8, "upper_mark_eV": -1.7}, "Tl 6p": {"electrons_per_atom": 1.0, "centre_eV": null, "lower_mark_eV": null, "upper_mark_eV": -2.1}, "Y 4d": {"electrons_per_atom": 1.8, "centre_eV": null, "lower_mark_eV": null, "upper_mark_eV": -1.8}, "Cr 3d": {"electrons_per_atom": 4.7, "centre_eV": -2.7, "lower_mark_eV": -4.4, "upper_mark_eV": -1.5}, "Se 4p": {"electrons_per_atom": 4.7, "centre_eV": -2.88, "lower_mark_eV": -4.8, "upper_mark_eV": -1.5}}, "shares_within_0.3_eV_of_the_valence_band_top_percent": {"Se 4p": 75, "Tl 6s": 18, "Tl 6p": 2, "Cr 3d": 2, "Y 4d": 1, "the rest": 2}, "shares_within_0.3_eV_of_the_conduction_band_bottom_percent": {"Cr 3d": 43, "Se 4p": 24, "Tl 6p": 17, "Y 4d": 7, "Tl 6s": 2, "the rest": 8}, "shares_of_the_highest_filled_state_percent": {"Se 4p": 78, "Tl 6s": 20, "Tl 6p": 1, "the rest": 1}, "shares_of_the_lowest_empty_state_percent": {"Cr 3d": 45, "Se 4p": 20, "Tl 6p": 19, "Y 4d": 6, "Tl 6s": 1, "the rest": 9}}, "structure": {"cell": {"a": 6.961, "b": 12.039, "c": 7.993, "beta": 106.74}, "sites": [["Tl", "2a", 0, 0, 0], ["Tl", "4g", 0, 0.3236, 0], ["Y", "4h", 0, 0.1659, 0.5], ["Cr", "2d", 0, 0.5, 0.5], ["Se", "4i", 0.2602, 0, 0.705], ["Se", "8j", 0.2183, 0.3465, 0.6954]], "relaxed_in": "r²SCAN+rVV10", "starting_structure": "a calculated one from the Alexandria database"}, "ground_state": {"method": "r²SCAN+rVV10", "program": "our DFT code", "energy_above_hull_meV_per_atom": 42, "magnetic_order": "antiferromagnetic"}, "notes_on_the_results": {"notes": ["Part of Tl 6p lies far down, among the s bands, which pull its lower mark down to −13.1 eV, and can pull its centre too, which comes out at −5.29 eV, so neither is given as a value.", "Part of Y 4d lies far down, among the s bands, which pull its lower mark down to −12.1 eV, and can pull its centre too, which comes out at −3.89 eV, so neither is given as a value.", "The remaining notes are on the crystal's structure and ground state.", "The ground state's band edges weren't searched for again with spin–orbit coupling, so its gap with that may be too wide."]}, "run_times": {"this_property": ["Our DFT code, r²SCAN+rVV10 single point with density of states (24 atoms, 45 k-points, 288-point k-mesh for the density of states, spin-polarised): 3.9 min on 16 vCPUs (Intel Xeon)."]}}